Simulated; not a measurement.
{"formula": "SrYCr2O8", "space_group": "F222", "property": "band gap", "method": {"name": "HSE06, without phonons or spin–orbit coupling", "program": "dft", "known_error": "In our tests on 44 magnetic insulators of 3d metals, HSE06 missed the measured gap, mostly an edge of absorption, by 0.7 eV on average, and was usually too wide."}, "notes": ["The least direct gap is taken within one spin.", "HSE06's band edges were sought on its k-mesh, at points where the ground state's bands lie at or near their edges, and where its own levels pointed to a narrower gap. So a place that symmetry doesn't fix is usually taken from those bands, and is only rough.", "HSE06 can hold up moments and open a false gap in a compound that is really a metal, as many with one d electron or a mixed valence are.", "Coordinates of k are in the reciprocal axes of the conventional cell.", "The remaining notes are on the crystal's structure and ground state.", "r²SCAN+U can choose the wrong magnetic order, or give one to a crystal that really has none.", "With a U, an order of the d orbitals can distort a crystal far more than it really does."], "caution": "The crystal's structure or ground state is in some doubt; see the notes after the results.", "structure": {"cell": {"a": 6.352, "b": 10.223, "c": 10.354}, "sites": [["Sr", "4a", 0, 0, 0], ["Y", "4c", 0.25, 0.25, 0.25], ["Cr", "4b", 0, 0, 0.5], ["Cr", "4d", 0.25, 0.25, 0.75], ["O", "16k", 0.0855, 0.1632, 0.8364], ["O", "16k", 0.158, 0.0928, 0.404]], "relaxed_in": "r²SCAN+U (U = 1 eV on Cr)", "starting_structure": "a calculated one from the Alexandria database"}, "values": {"band_gap_eV": 1.48, "gap_type": "indirect", "valence_top_at": "near k = (0.33, 0, 1)", "conduction_bottom_at": "Γ", "least_direct_gap_eV": 1.73, "least_direct_gap_at": "Γ", "sizes_of_the_largest_moments_within_atomic_spheres_μB": {"Cr": 0.77}}, "ground_state": {"method": "r²SCAN+U", "program": "dft", "energy_above_hull_meV_per_atom": 54, "band_gap_eV": 0.11, "magnetic_order": "ferromagnetic", "kind_of_order_is_decided_in_this_method": false}, "notes_on_the_results": {"notes": ["Both edges belong to the majority spin.", "The remaining notes are on the crystal's structure and ground state.", "The crystal's structure is within 0.1 Å of space group I-4m2.", "The crystal's relaxation began in space group I-4m2 with 12 atoms in the primitive cell, and didn't keep that symmetry.", "The magnetic order is undecided, since the lowest states are too close to rank with confidence."]}, "run_times": {"this_property": ["HSE06 single point with band energies, 2 runs (12 atoms, 45 k-points, spin-polarised): 33 s (bands at 4 k-points) and 40 s (bands at 6 k-points) on 16 vCPUs (AMD EPYC)."]}}